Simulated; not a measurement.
{"formula": "SrNi2(AsO4)2·2H2O", "space_group": "C2/m", "property": "magnetic ordering temperature, exchange couplings and magnons", "method": {"name": "r²SCAN+U (U = 2.4 eV on Ni) fit to collinear orders' energies, with a classical Monte Carlo", "program": "The DFT code and UppASD 6.0.2", "known_error": "On oxides and fluorides with a U it was mostly too low, and came within a quarter of the measured ordering temperature for 7 of 9 in our first test but only 1 of 11 in a second, where it gave 0.1 to 2 times the measured one, and it was far too high for a ferromagnetic iodide."}, "notes": ["The couplings are from the energies of collinear orders, with the relaxed crystal held. 14 runs were made, in cells of up to 38 atoms. The k-meshes have 24 to 48 points.", "The magnons are from linear spin-wave theory without anisotropy.", "The Curie–Weiss temperature is much rougher than an ordering temperature, and can have the wrong sign where couplings compete.", "A coupling's neighbours are the number of such pairs that an atom of its first site has, on average.", "With the same couplings, quantum spins S would have mean-field and Curie–Weiss temperatures (S + 1)/S times as large as these classical ones.", "With a U the couplings and magnons may still be too strong. Classical spins order too low, which can hide that in the temperature.", "The remaining notes are on the crystal's structure and ground state.", "In our tests on oxides of divalent Mn or Ni, the gap in r²SCAN with a U was mostly too narrow, by up to 1.8 eV.", "r²SCAN+U can choose the wrong magnetic order, or give one to a crystal that really has none."], "structure": {"cell": {"a": 9.218, "b": 6.164, "c": 7.544, "beta": 114.37}, "sites": [["Sr", "2a", 0, 0, 0], ["Ni", "4f", 0.25, 0.25, 0.5], ["H", "4i", 0.0779, 0, 0.6312], ["H", "4i", 0.2502, 0, 0.7855], ["As", "4i", 0.416, 0, 0.2248], ["O", "4i", 0.1848, 0, 0.6363], ["O", "4i", 0.2832, 0, 0.9928], ["O", "4i", 0.2992, 0, 0.3525], ["O", "8j", 0.029, 0.2721, 0.2738]], "relaxed_in": "r²SCAN+U (U = 2.4 eV on Ni)", "starting_structure": "a calculated one from the Open Quantum Materials Database"}, "values": {"neel_temperature_K": 7.5, "mean_field_temperature_K": 13, "curie_weiss_temperature_K": 1.4, "model_keeps_the_order": true, "magnon_bandwidth_meV": 5.8, "fastest_magnon_speed_km_per_s": 1.0, "slowest_magnon_speed_km_per_s": 0.33, "mean_spins_with_what_they_induce_μB": {"Ni": 2.0}, "chief_couplings": [{"pair": "Ni–Ni", "distance_Å": 3.08, "neighbours": 2, "spins": "parallel", "J_meV": 1.06}, {"pair": "Ni–Ni", "distance_Å": 5.54, "neighbours": 2, "spins": "opposed", "J_meV": -0.69}, {"pair": "Ni–Ni", "distance_Å": 5.54, "neighbours": 2, "spins": "opposed", "J_meV": -0.04}, {"pair": "Ni–Ni", "distance_Å": 6.16, "neighbours": 2, "spins": "parallel", "J_meV": -0.12}, {"pair": "Ni–Ni", "distance_Å": 7.03, "neighbours": 2, "spins": "opposed", "J_meV": -0.03}]}, "ground_state": {"method": "r²SCAN+U", "program": "dft", "energy_above_hull_meV_per_atom": 0, "magnetic_order": "antiferromagnetic"}, "notes_on_the_results": {"notes": ["They are fitted to E = −Σ J e·e over pairs of unit vectors, so a positive J favours parallel spins. There are 6 couplings, out to 7.0 Å, which take in those of longer bonds. Of the couplings, 1 is too small to tell from none, and taken as none. The fit misses the energies by 0.02 meV per spin, where those energies span 3.7 meV per spin.", "All of one atom's couplings add up to: Ni +3.41 meV. In such a sum each counts as positive where it favours this order. In the model, parallel spins lie 1.5 meV per spin above this order, with the structure held.", "In the model this order is stable against every small turn, so no spiral, canting or other order lies lower."]}, "run_times": {"this_property": ["r²SCAN+U single point, 13 runs (spin-polarised): from 7 s to 27 s (both of those: 38 atoms, 24 k-points) on 16 vCPUs (Intel Xeon), summing to 3.7 min.", "r²SCAN+U single point (19 atoms, 48 k-points, spin-polarised): 33 s on 4 vCPUs (AMD EPYC).", "UppASD, classical Heisenberg Monte Carlo temperature scan with the model's ground state and spin waves (4 spins and 20 couplings per cell, supercells of some thousands of spins): 18 s on 16 vCPUs (Intel Xeon).", "Together these used 66 vCPU-minutes."]}}